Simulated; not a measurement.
{"formula": "NaCuSnS3", "space_group": "P2_1/m", "property": "relaxed structure and formation energy", "method": {"name": "r²SCAN", "program": "dft", "known_error": "On compounds other than oxides and halides in our tests, it missed measured formation enthalpies by 0.06 eV per atom and volumes by 1.6% on average. Its competing phases and elements may have used any of our builds. Put on one zero, their energies agreed within 0.13 meV per atom in nine of ten, but about one magnetic run in fifty ended in another state."}, "notes": ["A learned potential took the relaxation's first steps, and DFT finished it. No distortion of lower symmetry was looked for, except any that an order of spins or orbitals brings, so the crystal may be unstable against one.", "The values with spin–orbit coupling rest on a further run, with no atom moved. All the others leave it out.", "The hull is built from a list of measured and predicted phases of these elements, in the same method. Most of those were relaxed by a learned potential and then loosely by DFT, which in a few left the potential's cell as it was.", "In our tests the cohesive energies of 22 transition metals missed by 0.4 eV per atom on average, and a compound carries its elements' errors in proportion.", "A label such as S1 counts that element's sites, in the structure's order.", "The formation energy is relative to bcc Na, fcc Cu, grey Sn and orthorhombic S₈.", "Our list of phases has no other structure of this formula, so none was compared.", "r²SCAN puts Cu's and Ag's filled d levels too high, so such a compound's gap is typically 0.6 to 1.1 eV too narrow, and can close."], "caution": "Some of these results are doubtful; see the notes after them.", "values": {"formation_energy_eV_per_atom": -0.688, "energy_above_hull_meV_per_atom": 49, "cohesive_energy_eV_per_atom": 3.54, "band_gap_eV": 0.21, "gap_is_direct": true, "least_direct_gap_eV": 0.21, "density_g_per_cm3": 3.88, "volume_Å3_per_atom": 21.47, "magnetic_order": "none", "formation_energy_with_spin_orbit_eV_per_atom": -0.685, "band_gap_with_spin_orbit_eV": 0.21, "least_direct_gap_with_spin_orbit_eV": 0.21, "dimensions_of_bonding": 3, "is_polar": false, "nearest_neighbours_Å": {"Cu–S": 2.28, "Sn–S": 2.52, "Na–S": 2.78}, "neighbours": {"Na": "6 S at 2.78 to 3.23 Å [NaS₆ octahedron, uneven bonds, angles 76 to 109°]", "Cu": "4 S (1 at 2.28, 1 at 2.32 and 2 at 2.43 Å) and 2 Cu at 2.46 Å [CuS₄ tetrahedron, angles 99 to 118°]", "Sn": "6 S at 2.52 to 2.71 Å [SnS₆ octahedron, angles 85 to 96°]", "S1": "3 Cu (1 at 2.28 and 2 at 2.43 Å), 1 Sn at 2.52 Å and 2 Na at 2.78 Å", "S2": "1 Cu at 2.32 Å, 2 Sn at 2.56 Å and 1 Na at 2.82 Å", "S3": "3 Sn (1 at 2.59 and 2 at 2.71 Å) and 3 Na (2 at 2.99 and 1 at 3.23 Å)"}, "shortest_distances_of_other_pairs_Å": {"Cu–Sn": 3.32, "Na–Cu": 3.51, "Na–Na": 3.81, "Sn–Sn": 3.81, "Na–Sn": 3.96}, "lowest_mixture_of_other_formulas": [{"formula": "Na2SnS3", "space_group": "C2/c", "share_of_atoms": 0.5, "formation_energy_eV_per_atom": -1.033, "structure_is_by_analogy": true}, {"formula": "Cu3SnS4", "space_group": "I-42m", "share_of_atoms": 0.444, "formation_energy_eV_per_atom": -0.435, "structure_is_from": "Alexandria"}, {"formula": "SnS", "space_group": "Pnma", "share_of_atoms": 0.056, "formation_energy_eV_per_atom": -0.488, "structure_is_from": "the Materials Project"}], "energy_above_that_mixture_meV_per_atom": 49}, "structure": {"cell": {"a": 7.217, "b": 3.809, "c": 9.841, "beta": 107.71}, "sites": [["Na", "2e", 0.165, 0.25, 0.1901], ["Cu", "2e", 0.903, 0.25, 0.4381], ["Sn", "2e", 0.3612, 0.25, 0.8263], ["S", "2e", 0.0065, 0.25, 0.681], ["S", "2e", 0.5704, 0.25, 0.325], ["S", "2e", 0.7119, 0.25, 1.0007]], "relaxed_in": "r²SCAN", "before_relaxation": {"source": "a calculated one from the Alexandria database", "space_group": "P2_1/m", "cell": {"a": 7.338, "b": 3.848, "c": 9.939, "beta": 107.92}, "sites": [["Na", "2e", 0.1713, 0.25, 0.1957], ["Cu", "2e", 0.9042, 0.25, 0.4357], ["Sn", "2e", 0.3599, 0.25, 0.8287], ["S", "2e", 0.0056, 0.25, 0.6793], ["S", "2e", 0.5751, 0.25, 0.3236], ["S", "2e", 0.712, 0.25, 0.9994]]}}, "notes_on_the_results": {"notes": ["With a gap as narrow as this crystal's, r²SCAN can put the wrong valley lowest, as it does in Ge.", "Through its 6 S, Na shares edges with 4 Na, 1 Cu and 5 Sn, and corners with 5 Cu and 3 Sn. Through its 4 S, Cu shares edges with 1 Na, 2 Cu and 2 Sn, and corners with 5 Na, 2 Cu (Cu–S–Cu 103°) and 1 Sn. Through its 6 S, Sn shares edges with 5 Na, 2 Cu and 4 Sn, and corners with 3 Na and 1 Cu.", "No moments survive from a start with parallel spins.", "The band gap is direct, at the zone-boundary point k = (0, 0, 0.5). The valence bands are as high at Γ, to within 0.01 eV. Here k is in the reciprocal axes of the conventional cell.", "Spin–orbit coupling changes the gap by at most a third, and on average narrows the direct gaps by under a third of the least one, so the bands are taken not to be inverted by it."]}, "run_times": {"relaxation_and_ground_state": ["The learned potential PET-MAD, first guess at the structure, which DFT may not use (12 atoms): 9 s on 4 vCPUs (AMD EPYC).", "r²SCAN single point, 5 runs (12 atoms): from 10 s (48 k-points, light settings) to 30 s (36 k-points, spin-polarised) on 4 vCPUs (Intel Xeon), summing to 97 s.", "r²SCAN single point (12 atoms, 192 k-points): 12 s on 16 vCPUs (Intel Xeon).", "r²SCAN relaxation (12 atoms, 140 k-points, 7 steps): 23 s on 16 vCPUs (Intel Xeon).", "r²SCAN single point with band energies (12 atoms, 96 k-points, bands at 154 k-points): 8 s on 16 vCPUs (Intel Xeon).", "r²SCAN single point with band energies (12 atoms, 96 k-points, bands at 11 k-points): 16 s on 4 vCPUs (Intel Xeon).", "r²SCAN+SOC single point with band energies, 2 runs (12 atoms, 48 k-points): 10 s (bands at 14 k-points) and 25 s (with a search for the band edges over many further k-points) on 16 vCPUs (Intel Xeon).", "Together these used 29 vCPU-minutes."]}}